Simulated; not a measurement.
{"conductor": "CuAl2 (θ phase)", "space_group": "I4/mcm (140)", "shape": "a free-standing (110) film with both faces ending in Al that, as cut, lies 1.35 Å above the next layer, of Al", "atoms_in_the_bare_cut's_repeat": "Al10Cu4", "nominal_thickness_nm_at_r²SCAN's_lattice": 0.99, "series": ["The (110) films of CuAl2 (θ phase) with both faces ending in Al that, as cut, lies 1.35 Å above the next layer, of Al", "Conductors' bare films of about 1.15 nm in thickness"], "about": "The ballistic conductance counts the channels that are open along the current, with the atoms at rest. It's the most that this perfect periodic structure could pass, with ideal contacts, and isn't a resistivity: a real line conducts far less once it's longer than a mean free path, and roughness can scatter its surface's states most.", "method": "Plane-wave PAW DFT in VASP, in r²SCAN, PBEsol and RPBE, at 450 eV, with the datasets Al and Cu, about 15 Å of vacuum and no dipole correction. The structure is r²SCAN's, and in PBEsol and RPBE it's scaled evenly to that method's own bulk volume, without being relaxed again. The self-consistent run, which gives the work function, has a Gaussian smearing of 0.06 eV, and k-points that span 60 Å or more. In its fixed potential we took the bands and their slopes at 1064 k-points in r²SCAN, on a mesh that is 3 times as fine near the Fermi level. Our own script then continued each level linearly across its cell of that mesh, found the chemical potential at 300 K, and averaged the number of open channels over the electrons' energies. The bulk's values are calculated likewise, along the same direction. The nominal thickness is that of a layer that holds the conductor's atoms at the bulk's mean volume for an atom. The excess energy is at 0 K, over as much of the bulk crystal as its atoms make, with the rest as Al metal. That is a lower bound, as the conductor may form a richer compound before it can stand beside that element. 1 fΩ m² is 10⁻¹⁵ Ω m², and one quantum is 77.5 µS.", "structure_found_by": "It's a flat cut through the crystal. It keeps r²SCAN's bulk lattice along its plane, in the shortest repeat. PBEsol relaxed all its atoms, both as cut and from a shaken start with no symmetry. The shaken one ended no lower, to within 6 meV, so r²SCAN then relaxed the other. Longer repeats and other packings weren't searched, so it needn't be the lowest form, and a real film might reconstruct or break up. r²SCAN's relaxation has 0.1 eV of smearing, and k-points that span 40 Å or more. With those it also tried a start with parallel moments and one with mixed signs. No moment of 0.1 μB stayed that lowers the cell by 3 meV, so the final runs start with no spin.", "tests": "Our sums gave free electrons' exact conductance within 1% in one, two and three dimensions, but they can miscount at a node or a small gap, usually upwards, unless the mesh there is very fine. Several metals' bulk conductances are within about 1% of those that a second code, our DFT code, gave by another method, and CoSi's and CuAl2's within 3%. A finer mesh moved most tested bulks' by at most about 1%. In seven films, of Cu, Ru, Mo, NiAl, MoP, CoSi and NbAs, a cutoff of 600 eV, 5 Å more vacuum, denser k-points or a finer mesh for the bands moved r²SCAN's conductance by at most 1.1%, its excess energy by 0.4% and its work function by 0.03 eV (0.7%). ", "lab_check": "The conductance hasn't been checked against measurements. The work functions missed our check, on 24 clean faces of ten elements, in films of 1.5 nm or more, against Derry, Kern and Worth's recommended values (as arXiv:1902.07811 quotes them). On average r²SCAN's were 0.28 eV (5.9%) off, PBEsol's 0.20 eV (4.2%) and RPBE's 0.41 eV (8.7%), mostly too low, where our mark was 5%. Their changes between faces were 38 to 43% off, against a mark of 35%, though about 89% had the right sign.", "results": {"r²SCAN": {"ballistic_conductance_along": {"[001]": {"in_quanta_of_2e2_over_h_per_nm_of_width": 12.0, "per_area_of_the_cross_section_per_fOhm_m2": 0.941, "the_bulk's_per_fOhm_m2": 1.11, "over_the_bulk's": 0.844, "quanta_with_the_chemical_potential_shifted_by_eV": {"-0.2": 12.3, "-0.1": 11.6, "+0.1": 12.2, "+0.2": 11.2}, "conductivity_over_the_bulk's_if_all_states_had_one_lifetime": 0.638}, "[1-1-1]": {"in_quanta_of_2e2_over_h_per_nm_of_width": 12.0, "per_area_of_the_cross_section_per_fOhm_m2": 0.939, "the_bulk's_per_fOhm_m2": 0.955, "over_the_bulk's": 0.984, "quanta_with_the_chemical_potential_shifted_by_eV": {"-0.2": 12.0, "-0.1": 11.3, "+0.1": 12.6, "+0.2": 11.2}, "conductivity_over_the_bulk's_if_all_states_had_one_lifetime": 0.781}}, "density_of_states_at_the_chemical_potential_per_eV_and_atom_of_the_conductor": 0.368, "the_bulk's_density_of_states": 0.309, "work_function_eV": 4.5, "excess_energy_eV_per_atom": 0.205, "excess_energy_per_nominal_surface_J_m2": 1.13}, "PBEsol": {"lengths_scaled_by": 1.0025, "ballistic_conductance_along": {"[001]": {"in_quanta_of_2e2_over_h_per_nm_of_width": 12.3, "per_area_of_the_cross_section_per_fOhm_m2": 0.96, "the_bulk's_per_fOhm_m2": 1.14, "over_the_bulk's": 0.84, "quanta_with_the_chemical_potential_shifted_by_eV": {"-0.2": 12.5, "-0.1": 11.9, "+0.1": 12.4, "+0.2": 11.1}, "conductivity_over_the_bulk's_if_all_states_had_one_lifetime": 0.626}, "[1-1-1]": {"in_quanta_of_2e2_over_h_per_nm_of_width": 12.5, "per_area_of_the_cross_section_per_fOhm_m2": 0.975, "the_bulk's_per_fOhm_m2": 0.983, "over_the_bulk's": 0.992, "quanta_with_the_chemical_potential_shifted_by_eV": {"-0.2": 12.5, "-0.1": 11.8, "+0.1": 13.0, "+0.2": 11.1}, "conductivity_over_the_bulk's_if_all_states_had_one_lifetime": 0.792}}, "density_of_states_at_the_chemical_potential_per_eV_and_atom_of_the_conductor": 0.392, "the_bulk's_density_of_states": 0.327, "work_function_eV": 4.44, "excess_energy_eV_per_atom": 0.216, "excess_energy_per_nominal_surface_J_m2": 1.19}, "RPBE": {"lengths_scaled_by": 1.0202, "ballistic_conductance_along": {"[001]": {"in_quanta_of_2e2_over_h_per_nm_of_width": 12.1, "per_area_of_the_cross_section_per_fOhm_m2": 0.928, "the_bulk's_per_fOhm_m2": 1.13, "over_the_bulk's": 0.822, "quanta_with_the_chemical_potential_shifted_by_eV": {"-0.2": 12.3, "-0.1": 11.7, "+0.1": 12.3, "+0.2": 10.8}, "conductivity_over_the_bulk's_if_all_states_had_one_lifetime": 0.594}, "[1-1-1]": {"in_quanta_of_2e2_over_h_per_nm_of_width": 12.7, "per_area_of_the_cross_section_per_fOhm_m2": 0.972, "the_bulk's_per_fOhm_m2": 0.971, "over_the_bulk's": 1.0, "quanta_with_the_chemical_potential_shifted_by_eV": {"-0.2": 12.5, "-0.1": 11.9, "+0.1": 13.1, "+0.2": 10.9}, "conductivity_over_the_bulk's_if_all_states_had_one_lifetime": 0.785}}, "density_of_states_at_the_chemical_potential_per_eV_and_atom_of_the_conductor": 0.414, "the_bulk's_density_of_states": 0.335, "work_function_eV": 4.33, "excess_energy_eV_per_atom": 0.182, "excess_energy_per_nominal_surface_J_m2": 0.96}}, "agreement_on_the_conductance_per_area": {"[001]": {"range_across_methods_as_percent_of_their_mean": 3, "it_is": "below the bulk's in every method"}, "[1-1-1]": {"range_across_methods_as_percent_of_their_mean": 4, "it_is": "within 3% of the bulk's in at least one method"}}, "inside_the_film": {"about": "In r²SCAN. The shares of the conductance along [001] weigh each state by its projections on the atoms' spheres, which favour d orbitals.", "layers": 9, "spacings_of_the_top_layers_in_the_bulk_and_here_A": [[1.349, 1.229], [0.77, 0.913], [0.77, 0.721]], "percent_of_the_conductance_by_layer_from_the_top": [["Al2", 11.3], ["Al", 4.6], ["Cu2", 25.0], ["Al", 4.9], ["Al2", 8.6], ["Al", 4.9], ["Cu2", 25.0], ["Al", 4.6], ["Al2", 11.3]]}, "structure_in_r²SCAN": {"repeat_A": [[4.7938, 0.0, 0.0], [2.3969, 4.2391, 0.0]], "currents'_directions": {"[001]": [1.0, 0.0, 0.0], "[1-1-1]": [0.492, -0.87, 0.0]}, "atoms_A": [["Al", 4.794, 3.487, 7.503], ["Al", 0.0, 0.752, 7.503], ["Al", 2.397, 2.12, 8.732], ["Cu", 3.595, 4.239, 9.645], ["Cu", 5.992, 4.239, 9.645], ["Al", 4.794, 2.12, 10.365], ["Al", 2.397, 3.465, 11.75], ["Al", 2.397, 0.774, 11.75], ["Al", 4.794, 2.12, 13.135], ["Cu", 5.992, 4.239, 13.855], ["Cu", 3.595, 4.239, 13.855], ["Al", 2.397, 2.12, 14.768], ["Al", 4.794, 3.487, 15.997], ["Al", 0.0, 0.752, 15.997]]}, "run_times": ["r²SCAN relaxation of a bulk crystal, in VASP, 4 runs (1 to 6 atoms): 12 to 274 s each on 16 vCPUs (AMD EPYC).", "r²SCAN bands of a bulk crystal, in VASP (6 atoms): 454 s on 32 vCPUs (AMD EPYC).", "PBEsol relaxation of a bulk crystal, in VASP, 4 runs (1 to 6 atoms): 6 to 126 s each on 16 vCPUs (AMD EPYC).", "PBEsol bands of a bulk crystal, in VASP (6 atoms): 163 s on 32 vCPUs (AMD EPYC).", "RPBE relaxation of a bulk crystal, in VASP, 4 runs (1 to 6 atoms): 6 to 134 s each on 16 vCPUs (AMD EPYC).", "RPBE bands of a bulk crystal, in VASP (6 atoms): 176 s on 32 vCPUs (Intel Xeon).", "PBEsol relaxation of a film, in VASP, 2 runs (14 atoms): 198 to 522 s each on 16 vCPUs (AMD EPYC).", "r²SCAN relaxation of a film, in VASP (14 atoms): 891 s on 16 vCPUs (Intel Xeon).", "r²SCAN single point of a film, in VASP, 2 runs (14 atoms): 1,368 to 1,896 s each on 16 vCPUs (Intel Xeon).", "r²SCAN bands of a film, in VASP (14 atoms): 9,077 s on 16 vCPUs (AMD EPYC).", "r²SCAN single point of a bulk crystal, in VASP, 2 runs (1 to 6 atoms): 20 to 382 s each on 16 vCPUs (AMD EPYC).", "PBEsol bands of a film, in VASP (14 atoms): 4,250 s on 16 vCPUs (AMD EPYC).", "PBEsol single point of a bulk crystal, in VASP, 2 runs (1 to 6 atoms): 5 to 424 s each on 16 vCPUs (AMD EPYC).", "RPBE bands of a film, in VASP (14 atoms): 3,842 s on 16 vCPUs (Intel Xeon).", "RPBE single point of a bulk crystal, in VASP, 2 runs (1 to 6 atoms): 37 to 441 s each on 16 vCPUs (AMD EPYC)."]}